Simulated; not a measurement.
{"material": "amorphous Al₄₈Y₃₇Hf₁₅ oxide", "family": "amorphous high-κ oxides", "design": {"base": "Al", "second": "Y", "second_percent": 37, "third": "Hf", "third_percent": 15, "fourth": null, "fourth_percent": 0, "nitrogen": 0}, "nominal_atomic_percent": {"Al": 18.64, "Hf": 5.83, "O": 61.17, "Y": 14.37}, "method": "The learned potential PET-MAD-S 1.6 cooled 6 melts of about 102 atoms (starting temperature 3700 to 4100 K) at 81 to 90 K/ps, with its pressure corrected to DFT's, to 45% of their starting temperature, and then to 300 K in a few ps. r²SCAN+rVV10 then relaxed each glass's atoms and volume at 0 K. Springs kept the hot anions from pairing. So fast a quench leaves more disorder than a real glass has, and the composition may really crystallise or unmix. VASP then calculated the cells in r²SCAN+rVV10 at one k-point, without spin. A cell counts as relaxed if no force is over 0.15 eV/Å. A learned potential proposes how the ions follow a strain or a field, and directions in which it slides are pinned. That can leave one cell's modulus a fifth too high. The moduli are Voigt's averages, an upper bound. Neighbours are counted within 1.32 times the cation's usual distance to its three nearest anions, and their means are over the cations. The mean bond length averages each kind of bond's median. The formation energy is from the elements' crystals and molecules, whose runs had their own cutoff and k-meshes, with no correction. The electrons' responses are plain r²SCAN's. The spectrum is of independent electrons on a finer mesh, with the empty bands raised by HSE06's shift. Tauc's line is fitted where α is 30,000 to 200,000 per cm, and no gap is given where it ends well below the cells' lowest transitions. The index is at 633 nm, from ε∞ in a finite field, with that spectrum's dispersion.", "check_against_measurements": {"summary": "Against measurements on dense films and bulk glasses of oxides and oxynitrides, this method's mean error, and its root-mean-square error in a change, were: density 1% low and 5% (45 cases); Young's modulus 18% low and 21% (29 cases); index 1% high and 3% (34 cases); dielectric constant κ 3% low and 37% (76 cases); Tauc gap 13% low and 23% (31 cases, and 1 with no value). Over amorphous materials of all sorts, they were 1% high and 2% for 50 bond lengths, and 1% high and 13% for 53 coordination numbers. No formation energy or thermal conductivity was compared.", "properties": {"density": {"bar": "met", "least_change_taken_as_resolved": "12%"}, "Young's modulus": {"bar": "missed, with an error in a change of 21% (23% among films), against a bar of 11% and 64% for predicting no change", "least_change_taken_as_resolved": "26%"}, "refractive index": {"bar": "missed, with an error in a change of 4.1% among films, against a bar of 3.5% and 19% for predicting no change", "least_change_taken_as_resolved": "7%"}, "dielectric constant κ": {"bar": "missed, with an error in a change of 37% (45% among films), against a bar of 15% and 90% for predicting no change", "least_change_taken_as_resolved": "57%"}, "Tauc gap": {"bar": "missed, with an error in a change of 23%, against a bar of 9% and 39% for predicting no change", "least_change_taken_as_resolved": "26%"}, "mean bond length": {"bar": "missed, with an error in a change of 2.7% among films, against a bar of 2% and 22% for predicting no change", "least_change_taken_as_resolved": "4%"}, "mean coordination number": {"bar": "missed, with an error in a change of 13% (15% among films), against a bar of 10% and 69% for predicting no change", "least_change_taken_as_resolved": "17%"}}}, "density_g_per_cm3": {"mean": 5.189, "standard_error": 0.048, "cells": 6}, "youngs_modulus_gpa": {"mean": 122.929, "standard_error": 3.409, "cells": 6}, "refractive_index": {"mean": 1.873, "standard_error": 0.007, "cells": 4}, "static_dielectric_constant": {"mean": 14.59, "standard_error": 0.821, "cells": 4}, "tauc_gap_ev": {"mean": 5.816, "standard_error": 0.06, "cells": 4}, "mean_coordination": {"mean": 5.555, "standard_error": 0.07, "cells": 6}, "mean_bond_length_angstrom": {"mean": 2.079, "standard_error": 0.007, "cells": 6}, "formation_energy_ev_per_atom": {"mean": -3.557, "standard_error": 0.004, "cells": 6}, "reuss_lower_bound_on_youngs_modulus_gpa": 100.759, "neighbours": {"Al": {"O": {"number": 4.526, "median_distance_angstrom": 1.8}}, "Hf": {"O": {"number": 6.194, "median_distance_angstrom": 2.103}}, "O": {"Al": {"number": 1.376, "median_distance_angstrom": 1.8}, "Hf": {"number": 0.595, "median_distance_angstrom": 2.103}, "Y": {"number": 1.555, "median_distance_angstrom": 2.317}}, "Y": {"O": {"number": 6.625, "median_distance_angstrom": 2.317}}}, "spectrum": {"note": "Near and below the gap it includes the defect states that so fast a quench leaves.", "photon_energy_ev": [4.8, 5.3, 5.8, 6.3, 6.8, 7.3, 7.8, 8.3, 8.8], "epsilon_2": [0.0, 0.0, 0.037, 0.22, 0.655, 1.53, 2.542, 3.345, 3.836]}, "notes_on_the_results": {"remarks": ["HSE06's highest filled and lowest empty levels at Γ, which may be a defect's, lie 5.64, 5.32, 5.43, 5.61 eV apart in the cells. It puts the six levels on each side of the gap 1.13 eV further apart, on average, than r²SCAN does.", "Tauc's line is fitted to the cells' mean r²SCAN spectrum of independent electrons, raised by that much, where α is 30,000 to 200,000 cm⁻¹. α first reaches 10,000 cm⁻¹ at 5.95 eV and 100,000 cm⁻¹ at 6.85 eV.", "The cells' own indices are 1.880, 1.862, 1.862, 1.888, and those cells' mean density is 5.147 g/cm³."]}, "run_times": ["melt and quench on the learned potential PET-MAD-S 1.6 (with VASP's single points, to correct its pressure), 6 runs (98 to 103 atoms): 5,166 to 5,894 s each on 4 vCPUs (AMD EPYC).", "r²SCAN+rVV10 relaxation in VASP, 6 runs (98 to 103 atoms): 209 to 629 s each on 16 vCPUs (AMD EPYC, Intel Xeon).", "r²SCAN response to a field in VASP, 4 runs (98 to 103 atoms): 792 to 2,209 s each on 16 vCPUs (AMD EPYC, Intel Xeon).", "r²SCAN+rVV10 force constants in VASP, 4 runs (98 to 103 atoms): 320 to 910 s each on 16 vCPUs (AMD EPYC, Intel Xeon).", "r²SCAN+rVV10 elastic constants in VASP, 6 runs (98 to 103 atoms): 782 to 2,057 s each on 16 vCPUs (AMD EPYC, Intel Xeon).", "HSE06 levels in VASP, 4 runs (98 to 103 atoms): 120 to 396 s each on 16 vCPUs (AMD EPYC, Intel Xeon).", "r²SCAN optical spectrum in VASP, 4 runs (98 to 103 atoms): 516 to 937 s each on 16 vCPUs (AMD EPYC, Intel Xeon)."]}